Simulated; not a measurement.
{"formula": "Na3La2US6", "space_group": "C2/m", "property": "orbital make-up of the electronic states", "method": {"name": "r²SCAN, with Löwdin's projections of the states", "program": "our DFT code", "known_error": "In our tests on 61 crystals, our DFT code and VASP agreed within 0.05 eV on a centre and 1 point on a share nine times in ten, but another choice of orbitals often changes a share by 10 to 60% of itself, and typically moves a centre by 0.1 eV, or by 0.3 for an early metal's d and 0.7 for a metal's p."}, "notes": ["Our DFT code projects the states on free atoms' orbitals, made orthogonal by Löwdin's method, and our own script averages over energy, so counts and shares are approximate.", "A shell's centre is the mean energy of the middle 80% of its filled states, over all its element's atoms, and its marks are the means around their 10% and 90% points. Its count includes its share of the bonds, so a formally empty shell has one too.", "In reality the 5f states of U are much changed by spin–orbit coupling and by correlation, which are left out, so their figures are only a rough guide.", "The shares of the highest filled and the lowest empty state are means over any states that are degenerate with them. Those within 0.3 eV can differ, since a flatter band nearby can outweigh that state.", "The rest of the states lies in shells that aren't named, such as most elements' outer s, or in no orbital, as between the atoms. Most metals' empty p shells aren't projected on, so their neighbours' counts and shares take in part of that weight.", "The d shells of La and U are wide enough to take in part of the neighbours' states, so their weight in the filled states can be too high.", "The f shell of La is empty in the free atom, so its count is mixed in from other states, and its weight in the filled states depends much on the projection.", "r²SCAN puts the empty f levels of La too low, so their share of the lowest empty states can be too high.", "The remaining notes are on the crystal's structure and ground state.", "A partly filled 5f shell has several states in r²SCAN, and a calculation can end in one that is up to 0.1 eV per atom above the lowest, with another gap and another ranking of the magnetic orders.", "The ground state's moments on uranium are the spins alone, without the orbital moments that spin–orbit coupling brings. The real moments on uranium, and their order, may be quite different, or they may vanish.", "r²SCAN puts the filled 5f levels of uranium too high and the empty ones too low, so the real gap may be much wider than r²SCAN's.", "With spin–orbit coupling a gap in r²SCAN is usually too narrow, so it needn't be nearer the real one than the gap without.", "r²SCAN can choose the wrong magnetic order, or give one to a crystal that really has none."], "values": {"filled_shells": {"La 5d": {"electrons_per_atom": 1.7, "centre_eV": null, "lower_mark_eV": null, "upper_mark_eV": -2.9}, "La 4f": {"electrons_per_atom": 0.2, "centre_eV": -2.98, "lower_mark_eV": -4.0, "upper_mark_eV": -2.0}, "U 6d": {"electrons_per_atom": 1.9, "centre_eV": null, "lower_mark_eV": null, "upper_mark_eV": -3.2}, "U 5f": {"electrons_per_atom": 3.1, "centre_eV": -0.3, "lower_mark_eV": -2.6, "upper_mark_eV": 0.0}, "S 3p": {"electrons_per_atom": 4.8, "centre_eV": -3.52, "lower_mark_eV": -4.5, "upper_mark_eV": -2.7}}, "shares_within_0.3_eV_of_the_valence_band_top_percent": {"U 5f": 89, "S 3p": 4, "La 5d": 4, "U 6d": 1, "La 4f": 1, "the rest": 1}, "shares_within_0.3_eV_of_the_conduction_band_bottom_percent": {"La 5d": 53, "U 6d": 22, "S 3p": 10, "La 4f": 3, "U 5f": 3, "the rest": 10}, "shares_of_the_highest_filled_state_percent": {"U 5f": 90, "S 3p": 6, "La 5d": 2, "La 4f": 1, "the rest": 1}, "shares_of_the_lowest_empty_state_percent": {"La 5d": 57, "U 6d": 24, "S 3p": 9, "the rest": 10}}, "structure": {"cell": {"a": 17.929, "b": 4.183, "c": 8.202, "beta": 101.59}, "sites": [["Na", "2a", 0, 0, 0], ["Na", "4i", 0.3334, 0, 0.6678], ["La", "4i", 0.3342, 0, 0.169], ["U", "2c", 0, 0, 0.5], ["S", "4i", 0.1611, 0, 0.5855], ["S", "4i", 0.1691, 0, 0.0765], ["S", "4i", 0.4985, 0, 0.2642]], "relaxed_in": "r²SCAN", "starting_structure": "a calculated one from the Alexandria database"}, "ground_state": {"method": "r²SCAN", "program": "our DFT code", "energy_above_hull_meV_per_atom": 5, "magnetic_order": "antiferromagnetic"}, "notes_on_the_results": {"notes": ["Part of La 5d lies far down, among the s bands, which pull its lower mark down to −12.6 eV, and can pull its centre too, which comes out at −4.69 eV, so neither is given as a value.", "Part of U 6d lies far down, among the s bands, which pull its lower mark down to −13.3 eV, and can pull its centre too, which comes out at −5.22 eV, so neither is given as a value.", "Energies are from the valence-band top, and states are counted down to −12 eV, or −17 for La 5d, U 6d and S 3p. A shell may have gaps between its marks, so its centre is a mean and needn't be a level. Weight in a distant band can pull a mark far out, and the centre too."]}, "run_times": {"this_property": ["Our DFT code, r²SCAN single point with density of states (24 atoms, 4×4×4 k-mesh, 392-point k-mesh for the density of states, spin-polarised): 13 min on 16 vCPUs (Intel Xeon)."]}}